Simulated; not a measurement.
{"formula": "SiAs2", "space_group": "Pbam", "property": "vacancy", "of": {"defect": "Si vacancy", "site": ["Si", "4h", 0.1897, 0.7641, 0.5], "ends_as": "As on Si's site beside a vacancy of As", "charge": 0}, "method": {"name": "r²SCAN+rVV10 supercell, relaxed in a fixed cell", "program": "dft", "known_error": "In 25 pure metals the vacancy's energy was 0.3 eV from the measured one on average and up to 1.1 eV off, and five vacancies other than O's in compounds with a gap were 0.2 to 1.1 eV too low; no alloy or metallic compound was checked, and of magnetic compounds only two oxides, whose O vacancies were 0.3 and 0.9 eV too high."}, "notes": ["It is in a supercell of 72 atoms that repeats every 10.2 Å.", "In the compound the chemical potential of Si is at most its element's, and wherever it is lower, the vacancy costs less by as much.", "Only the neutral defect was calculated, though in a crystal with a gap a charged one may cost less.", "An element's sites are numbered in the order in which the structure lists them.", "The remaining notes are on the crystal's structure and ground state.", "The gap in r²SCAN+rVV10 is typically 20 to 30% too narrow, by our tests."], "caution": "Some of these results are doubtful; see the notes after them.", "values": {"formation_energy_with_its_atom_put_in_its_element_eV": 2.03, "element_as": "Si (space group Fd-3m)", "change_of_net_moment_muB": 0.0}, "structure": {"cell": {"a": 10.171, "b": 15.047, "c": 3.65}, "sites": [["Si", "4g", 0.0918, 0.1462, 0], ["Si", "4h", 0.1897, 0.7641, 0.5], ["As", "4g", 0.1671, 0.2942, 0], ["As", "4g", 0.2277, 0.5449, 0], ["As", "4h", 0.0472, 0.8896, 0.5], ["As", "4h", 0.0983, 0.6141, 0.5]], "relaxed_in": "r²SCAN+rVV10", "starting_structure": "a calculated one from the Materials Project"}, "ground_state": {"method": "r²SCAN+rVV10", "program": "dft", "energy_above_hull_meV_per_atom": 0, "magnetic_order": "none"}, "notes_on_the_results": {"notes": ["Of the sites that DFT relaxed, the cheapest is Si2. With no atom moved, it would take 3.78 eV in a run without spin, and perhaps far less with spin.", "Relaxing moves the nearest atoms: 4 As by between 2.17 Å inwards and 0.08 Å outwards. One As atom moves into the empty site and leaves its own, so the defect is an antisite beside a vacancy of As. The distances that shorten by 0.4 Å or more, to under 3.6 Å, are 2 As–As from 3.68 to 2.44 Å, 1 As–As from 4.05 to 2.52 Å, 1 Si–Si from 3.38 to 2.50 Å, 1 As–Si from 4.34 to 3.32 Å and 1 As–Si from 4.41 to 3.59 Å.", "The crystal's gap in r²SCAN+rVV10 is 1.17 eV, and the vacancy leaves no level deep in it, and no free electrons or holes.", "A learned potential (PET-OMat) gave DFT its first guesses. It also pushed the atoms around this vacancy to look for other minima, and the lowest that it reached in that way led DFT to a higher form. 18 further starting structures for DFT had a new bond or two between the vacancy's anions, or one anion moved into the empty site. One of the second kind gave the lowest form. Also relaxed: Si1 from a starting structure with an anion in the empty site, 0.02 eV higher (its largest move is As's 2.12 Å and its shortest new contact is As–As at 2.45 Å); Si1 from a starting structure with bonded anions, 0.08 eV higher (its largest move is As's 2.01 Å and its shortest new contact is As–As at 2.47 Å); Si2 from its first guess, 0.19 eV higher (its largest move is As's 2.18 Å and its shortest new contact is As–As at 2.48 Å); Si1 from its first guess, 0.24 eV higher; Si2 from a starting structure with an anion in the empty site, 0.32 eV higher; Si1 from a starting structure with bonded anions, 0.48 eV higher; Si2 from a pushed guess, 0.57 eV higher; Si2 from a starting structure with bonded anions, 0.83 eV higher; Si1 from a pushed guess, 0.85 eV higher; Si1 from a starting structure with bonded anions, 0.88 eV higher; Si1 from the undistorted crystal, 1.14 eV higher."]}, "run_times": {"this_property": ["The learned potential PET-OMat, relaxations of a supercell with a vacancy (71 atoms, 2 defect positions): 81 s on 16 vCPUs (AMD EPYC).", "r²SCAN+rVV10 relaxation in a fixed cell, 39 runs (4 k-points): from 35 s (71 atoms, 6 steps) to 2.2 min (71 atoms, spin-polarised, 6 steps) on 16 vCPUs (AMD EPYC), summing to 44 min.", "r²SCAN+rVV10 single point, 58 runs (71 atoms): from 18 s (4 k-points) to 1.7 min (12 k-points, spin-polarised) on 16 vCPUs, summing to 45 min.", "r²SCAN+rVV10 single point, 2 runs (24 atoms): 15 s (12 k-points) and 25 s (36 k-points) on 4 vCPUs (AMD EPYC).", "Together these used 24 vCPU-hours.", "Its runs, timed or not, include those on the perfect crystal, but not any shared ones behind its element's energy."]}}